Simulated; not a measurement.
{"formula": "YbFe2O4", "space_group": "R-3m", "property": "sound speeds, the Debye temperature, and rough estimates of the thermal conductivity", "method": {"name": "Christoffel's equation for sound, starting from the crystal as relaxed in vdW-DF2", "program": "VASP 6.6.1 for the ground state", "in_general": "The elastic constants, from strained cells in the ground state's own method, give the speeds and the Debye temperature. Cahill's model gives the conductivity of a glass, and Slack's formula a rough one for the crystal, with no scattering calculated and the anharmonicity guessed from Poisson's ratio. In our test on 51 measured crystals, with r²SCAN's elastic constants, Slack's was typically off by a factor of 2.6, either way. The ground state's own program gives the stresses. Our own scripts fit the elastic constants to them, and apply the published formulas.", "caveats": ["The ground state's runs didn't search the filling of the open d or f shell, so a state of lower energy, perhaps with a gap, may have been missed."]}, "structure": {"cell": {"a": 3.539, "c": 25.867}, "sites": [["Yb", "3a", 0, 0, 0], ["Fe", "6c", 0, 0, 0.2154], ["O", "6c", 0, 0, 0.1288], ["O", "6c", 0, 0, 0.2902]], "relaxed_in": "vdW-DF2", "starting_structure": "a measured one from the Crystallography Open Database"}, "values": {"longitudinal_sound_speed_of_a_polycrystal_in_km/s": null, "shear_sound_speed_of_a_polycrystal_in_km/s": null, "Debye_mean_of_the_sound_speeds_in_km/s": null, "highest_sound_speed_in_any_direction_in_km/s": null, "lowest_sound_speed_in_any_direction_in_km/s": null, "acoustic_impedance_of_a_polycrystal_in_MRayl": null, "Debye_temperature_from_the_elastic_constants_in_K": null, "least_lattice_thermal_conductivity_at_300_K_by_Cahill's_model_in_W/(m_K)": null, "lattice_thermal_conductivity_at_300_K_by_Slack's_formula_in_W/(m_K)": null}, "notes_on_the_results": {"notes": ["Sound, from the elastic constants by VASP's vdW-DF2: not settled. This state's structure is not its own minimum, so it has no elastic constants."]}}